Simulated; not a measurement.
{"formula": "C6H9F6NdO9", "space_group": "P-1", "property": "band gap", "method": {"name": "HSE06, without phonons or spin–orbit coupling", "program": "our DFT code"}, "notes": ["HSE06's band edges were sought on its k-mesh, at points where the ground state's bands lie at or near their edges, and where its own levels pointed to a narrower gap. So a place that symmetry doesn't fix is usually taken from those bands, and is only rough.", "Real 4f levels can lie within the gap, and absorb light below it.", "Coordinates of k are in the reciprocal axes of the conventional cell.", "The remaining notes are on the crystal's structure and ground state.", "Nd is calculated as trivalent, with its 4f electrons held in the core, so their moment and levels are left out. Its PAW file is pslibrary's, regenerated with an added f projector that was set by agreement with VASP."], "structure": {"cell": {"a": 8.286, "b": 9.267, "c": 9.291, "alpha": 66.4, "beta": 79.78, "gamma": 77.2}, "sites": [["Nd", "2i", 0.0251, 0.2421, 0.4548], ["H", "2i", 0.0648, 0.5119, 0.1396], ["H", "2i", 0.12, 0.5026, 0.8479], ["H", "2i", 0.2067, 0.1788, 0.7401], ["H", "2i", 0.0867, 0.3384, 0.7297], ["H", "2i", 0.2675, 0.382, 0.0553], ["H", "2i", 0.3125, 0.5542, 0.9606], ["H", "2i", 0.377, 0.9162, 0.1346], ["H", "2i", 0.4398, 0.5442, 0.666], ["H", "2i", 0.4409, 0.1626, 0.3631], ["C", "2i", 0.175, 0.0657, 0.2248], ["C", "2i", 0.2677, 0.0065, 0.0949], ["C", "2i", 0.287, 0.5073, 0.3883], ["C", "2i", 0.288, 0.887, 0.64], ["C", "2i", 0.4487, 0.8456, 0.7186], ["C", "2i", 0.4573, 0.5563, 0.3125], ["O", "2i", 0.0358, 0.5018, 0.7849], ["O", "2i", 0.1086, 0.2485, 0.6943], ["O", "2i", 0.0962, 0.9718, 0.3381], ["O", "2i", 0.1857, 0.2027, 0.2131], ["O", "2i", 0.193, 0.586, 0.4613], ["O", "2i", 0.2113, 0.7765, 0.6638], ["O", "2i", 0.2234, 0.4926, 0.9937], ["O", "2i", 0.2556, 0.0315, 0.5534], ["O", "2i", 0.258, 0.3924, 0.3646], ["F", "2i", 0.1642, 0.9447, 0.0457], ["F", "2i", 0.318, 0.1328, 0.9676], ["F", "2i", 0.4561, 0.7039, 0.846], ["F", "2i", 0.4471, 0.631, 0.1531], ["F", "2i", 0.4532, 0.9608, 0.774], ["F", "2i", 0.4923, 0.6653, 0.362]], "relaxed_in": "r²SCAN+rVV10", "starting_structure": "a measured one from the Crystallography Open Database"}, "values": {"band_gap_eV": 6.41, "gap_type": "indirect", "valence_top_at": "zone-boundary point k = (0.5, 0, 0.5)", "conduction_bottom_at": "Γ", "least_direct_gap_eV": 6.46, "least_direct_gap_at": "near k = (0.08, −0.12, 0.02)"}, "ground_state": {"method": "r²SCAN+rVV10", "program": "our DFT code", "energy_above_hull_meV_per_atom": 231, "band_gap_eV": 5.07, "magnetic_order_without_4f_moments": "none"}, "notes_on_the_results": {"notes": ["The remaining notes are on the crystal's structure and ground state.", "Its volume ends 8% smaller than in the measured structure from which it began. The calculation leaves out thermal and zero-point expansion."], "on_the_method": {"known_error": "In our tests on 19 crystals other than halides to which it gave over 6 eV, HSE06 missed the measured gap, mostly an edge of absorption, by 0.65 eV on average, and was usually too narrow."}}, "run_times": {"this_property": ["Our DFT code, HSE06 single point with band energies (62 atoms, 8 k-points, bands at 6 k-points): 7.8 min on 16 vCPUs (AMD EPYC)."]}}